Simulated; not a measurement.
{"film": "amorphous In–Ga–Zn oxide (In:Ga:Zn = 2:3:1)", "defect": "two H in an oxygen vacancy", "method": "Plane-wave PAW DFT in VASP 6.6.1, with the potentials In_d, Ga_d_GW, Zn, O and H, at 450 eV, in a periodic amorphous cell of about 72 metal atoms, made self-consistent at the one k-point (¼, ¼, ¼). Each run begins with a rough one in PBEsol, which in a charged cell gives a BRMIX warning, as it starts from neutral atoms. Every run is a single point at a structure that r²SCAN relaxed in our DFT code, in a cell that a learned potential had quenched. A defect's structure is a minimum from a search about one site. It needn't be the lowest there, nor its charge the stable one. The cell has one defect for about 100 O, and a uniform background cancels any charge. Its O are matched to the perfect film's by the least movement, which also names any vacant site, and a distance from the defect is from the nearest of that site and its H. r²SCAN and LAK are meta-GGAs, and HSE06 is a screened hybrid. A quadrupole coupling, as NMR sees it, is C_Q = eQV_zz/h, where V_zz is the largest principal value in size of the electric field gradient at the nucleus, with the atoms at rest and no spin. η is that tensor's asymmetry, from 0 to 1, and near 1 the sign of C_Q means little. Q is 2.85783 for ²H, −25.58 for ¹⁷O, 772 for ¹¹⁵In, 107 for ⁷¹Ga and 122 for ⁶⁷Zn, in mb (Pyykkö, Mol. Phys. 116, 1328, 2018), the last good to 8%. The cores are frozen, so their polarisation is left out. The atoms described are any H, any hydroxyl's O, the nearest metal to any H on metal and, where electrons are trapped, the nearby metal or pair of metals whose spheres gain most s electrons in r²SCAN. Beside an H, those must also match the metals that hold the electrons in our DFT code. If that leaves no O or no metal, the most changed one is added, which is that within 4 Å whose 1s level the defect moves most, up or down. In, Ga and Zn count as bonded to O within 2.65, 2.35 and 2.5 Å, and to H within 2.45, 2.2 and 2.25, and H to O within 1.3.", "film's_making": "The film is modelled by 8 cubic, periodic and stoichiometric cells of 174 atoms, with no surface and no hydrogen of their own. A learned potential cooled each from a melt, at 10 K/ps from 1,900 to 700 K, at no pressure. r²SCAN relaxed the cells to zero pressure, though a cube keeps a shear stress of about 1 GPa, and aged them: it put a vacancy (neutral, and +2) or a proton at each O, or a hydride beside each metal atom, relaxed, undid that and relaxed again, and kept any form that was over 0.04 eV lower with no O–O or metal–metal bond. A wider search can still find lower ones. A sputtered or ALD film isn't made so, and its structure may differ.", "known_errors": "Against PySCF's r²SCAN with all electrons in 11 small molecules, the gradients at In, Ga and Zn were on average 10 to 12% too small with the usual potentials, and 2 to 4% with semicore ones, which free the next s and p shells. With either they were about 4% too small at O, and 3% too large at H. In four cells of amorphous InGaZnO₄, semicore potentials raised In's by 10%, Ga's by 9% and Zn's by 4%. No value here is corrected for that. In five defects' cells with the usual potentials, a cutoff of 600 eV or four k-points moved an element's in r²SCAN by under 1% on average. No larger cell was tried, and no second code has repeated a film.", "lab_check": "Against seven measured couplings of Zn, Ga and O in crystalline oxides and hydroxides, r²SCAN's median miss was 20%, which misses our bar of 15%, LAK's 20% and HSE06's 18%. r²SCAN's were 20 to 26% too small at three Ga, 43% at the one Zn, and up to 17% too large at three O. With semicore potentials, which we tried afterwards, its median miss was 18%. We found none at In or H, or in a film.", "series": "Quadrupole couplings: pairs of H in oxygen vacancies in amorphous In–Ga–Zn oxide (In:Ga:Zn = 2:3:1)", "cell": {"name": "cell 4, site 168", "atoms_with_no_defect": "In24 Ga36 Zn12 O102", "side_Å": 13.04, "film's_density_g/cm³": 5.81}, "charge": "+2", "hydrogen_is": "one H on metal and a hydroxyl", "metals_about_the_vacant_site_in_the_perfect_film": "In2Ga", "atoms_within_4_Å_of_the_defect_or_described_below,_by_their_numbers_in_this_cell,_xyz_in_Å": "the vacant site: -0.38 0.27 -0.36; H 173: 0.00 0.00 0.00; H 174: 0.52 1.87 2.20; O 81: 1.35 2.21 1.82; Ga 50: -0.76 -1.50 -0.18; In 21: 1.62 0.93 0.02; O 104: -0.70 0.54 3.33; O 162: -0.76 3.41 3.05; O 170: -2.09 1.49 0.86; O 126: -2.32 -1.19 -1.05; In 7: -2.67 1.12 -1.09; In 18: 0.89 4.41 2.25; Ga 29: -0.93 2.07 4.32; O 140: 0.50 -2.52 -0.93; O 141: -1.31 -1.80 1.62; O 114: 1.24 2.28 -1.45; In 10: 3.09 1.17 3.12; O 72: -1.46 1.52 -2.68; Ga 30: 0.36 1.50 -2.91; Zn 64: -2.20 0.09 2.12; O 100: 2.98 0.14 1.26; O 148: 2.86 -0.66 -1.31; O 82: 0.82 -0.23 -3.35; In 19: -2.24 3.49 1.53; O 132: 2.00 -0.51 3.91; Zn 61: 1.61 -1.77 -2.38; O 105: -0.65 4.73 0.70; In 16: 0.07 -1.36 3.55; O 165: 0.08 2.56 5.73; O 139: 1.80 4.62 4.31; O 103: 3.99 3.07 2.95; O 87: 3.03 2.10 5.17", "nuclei": [{"nucleus": "²H of atom 173", "is": "an H on metal", "neighbours_(and_how_many_O_each_metal_has)": "Ga at 1.69 Å (3 O), In at 1.87 Å (4 O); nearest O at 2.71 and 2.73 Å", "C_Q_MHz": {"r²SCAN": 0.084, "LAK": 0.087, "HSE06": 0.087}, "η": {"r²SCAN": 0.08, "LAK": 0.07, "HSE06": 0.07}}, {"nucleus": "²H of atom 174", "is": "a hydroxyl's H", "neighbours_(and_how_many_O_each_metal_has)": "nearest O at 0.978 and 2.13 Å; its O has In at 2.23 Å (4 O), In at 2.28 Å (6 O), In at 2.40 Å (6 O)", "C_Q_MHz": {"r²SCAN": 0.26, "LAK": 0.26, "HSE06": 0.262}, "η": {"r²SCAN": 0.04, "LAK": 0.05, "HSE06": 0.04}}, {"nucleus": "¹⁷O of atom 81", "is": "a hydroxyl's O", "neighbours_(and_how_many_O_each_metal_has)": "In at 2.23 Å (4 O), In at 2.28 Å (6 O), In at 2.40 Å (6 O); H at 0.978 Å", "from_the_defect_Å": 0.98, "in_the_perfect_film": "In at 2.02 Å (4 O), In at 2.08 Å (6 O), In at 2.18 Å (6 O)", "moved_from_there_Å": 0.36, "in_the_perfect_film_in_r²SCAN": {"C_Q_MHz": 5.95, "η": 0.11}, "C_Q_MHz": {"r²SCAN": -4.87, "LAK": -5.19, "HSE06": -4.84}, "η": {"r²SCAN": 0.44, "LAK": 0.37, "HSE06": 0.48}}, {"nucleus": "⁷¹Ga of atom 50", "is": "the nearest metal to an H on metal", "neighbours": "O at 1.79, 1.81 and 1.90 Å; H at 1.69 Å; nearest metal Ga at 3.11 Å", "from_the_defect_Å": 1.69, "in_the_perfect_film": "O at 1.79, 1.82, 1.83 and 1.95 Å; nearest metal Ga at 3.13 Å", "moved_from_there_Å": 0.09, "in_the_perfect_film_in_r²SCAN": {"C_Q_MHz": -17.8, "η": 0.81}, "C_Q_MHz": {"r²SCAN": -24.4, "LAK": -24.3, "HSE06": -25.8}, "η": {"r²SCAN": 1.0, "LAK": 0.99, "HSE06": 0.99}}], "other_atoms_within_4_Å": {"columns": "the atom (and its neighbours), its distance from the defect in Å, C_Q in MHz in the perfect film in r²SCAN, the same here in r²SCAN, LAK and HSE06, and η here in r²SCAN", "rows": ["In 21 (4 O and 1 H, was 4 O) 1.87 -315 -393 -389 -418 0.15", "O 104 (InGaZn) 2.13 -5.47 -4.96 -4.67 -5.19 0.65", "O 162 (In2Ga) 2.17 4.50 4.81 4.49 5.01 0.08", "O 170 (In2Zn) 2.43 6.01 5.50 5.06 5.76 0.36", "O 126 (InGa2) 2.52 5.41 6.16 5.75 6.41 0.43", "In 7 (5 O, was 6 O) 2.55 256 252 251 264 0.53", "In 18 (6 O) 2.56 212 -241 -240 -255 0.25", "Ga 29 (4 O) 2.57 13.2 -10.6 -10.7 -11.3 0.86", "O 140 (GaZn2) 2.73 5.50 5.67 5.24 5.86 0.61", "O 141 (InGa2Zn) 2.76 2.79 3.16 2.97 3.31 0.39", "O 114 (InGa2) 2.81 5.33 5.73 5.33 5.95 0.11", "In 10 (6 O) 2.82 -116 213 214 225 0.89", "O 72 (InGaZn) 2.85 5.25 6.01 5.57 6.20 0.58", "Ga 30 (4 O) 2.93 11.3 8.4 8.4 8.8 0.62", "Zn 64 (4 O) 3.05 21.6 -24.7 -24.9 -25.7 0.94", "O 100 (In2Ga) 3.16 4.15 4.14 3.68 4.48 0.11", "O 148 (InGaZn2, was GaZn2) 3.22 4.67 2.20 2.07 2.30 0.76", "O 82 (Ga2Zn) 3.26 5.73 5.65 5.21 5.88 0.31", "In 19 (5 O) 3.27 326 283 279 299 0.25", "O 132 (In2Ga) 3.29 5.08 5.22 4.82 5.49 0.31", "Zn 61 (4 O) 3.38 5.0 9.7 10.0 10.1 0.72", "O 105 (In2GaZn) 3.43 1.89 2.16 1.95 2.37 0.38", "In 16 (5 O) 3.53 318 309 306 324 0.66", "O 165 (InGaZn) 3.62 -5.47 -5.48 -5.15 -5.70 0.99", "O 139 (InGa2Zn) 3.69 -1.83 -1.38 -1.32 -1.35 0.49", "O 103 (InGa2) 3.75 4.17 4.50 4.17 4.71 0.57", "O 87 (In3Ga) 3.90 -0.77 -1.02 -0.96 -1.08 0.33"]}, "run_times": ["r²SCAN ground state, with core levels and field gradients, in VASP, 2 runs (174 to 175 atoms): 651 to 665 s each on 16 vCPUs (AMD EPYC, Intel Xeon).", "LAK ground state, with core levels and field gradients, in VASP (175 atoms): 953 s on 16 vCPUs (AMD EPYC).", "HSE06 ground state, with core levels and field gradients, in VASP (175 atoms): 3,103 s on 16 vCPUs (AMD EPYC)."]}